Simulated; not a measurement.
{"title": "On ScF₃(100) at its sixfold site, SiCl₄ hands one Cl to one Sc atom, and leaves with one of the surface's halogen atoms", "sort": "barrier of a ligand exchange", "process": "A model of a step in thermal atomic layer etching. Materials and reagents are varied systematically, so this pair needn't be a known or workable etch.", "equation": "F* + SiCl₄ → Cl* + SiFCl₃", "notation": "A star marks what is bound to the surface. Each gas is the one written molecule, though some would condense or form dimers, as those of Al and Ga do strongly.", "surface": "ScF₃(100) at its sixfold site. The reacting atom is one of the top Sc atoms, chosen for its bonds to F. It starts with 6 F as neighbours, of which 1 F is terminal. Only paths that hand the ligand to that atom were searched.", "series": [{"series": "On fluorides and fluorinated surfaces, SiCl₄ hands one Cl to a metal atom, and leaves with one of the surface's halogen atoms", "what_changes": "the surface", "here": "ScF₃(100) at its sixfold site"}, {"series": "On ScF₃(100) at its sixfold site, a reagent hands one Cl to one Sc atom, and leaves with one of the surface's halogen atoms", "what_changes": "the reagent", "here": "SiCl₄"}, {"series": "On ScF₃(100) at its sixfold site, MCl₄ hands one Cl to one Sc atom, and leaves with one of the surface's halogen atoms", "what_changes": "the central atom M", "here": "Si"}, {"series": "On ScF₃(100) at its sixfold site, a compound of Si hands one Cl to one Sc atom, and leaves with one of the surface's halogen atoms", "what_changes": "the ligands that stay", "here": "SiCl₄"}, {"series": "On ScF₃(100) at its sixfold site, SiL₄ hands one L to one Sc atom, and leaves with one of the surface's halogen atoms", "what_changes": "the ligand L", "here": "Cl"}], "method": {"slab": "The slab was cut from the crystal, at r²SCAN+rVV10's lattice, as a stoichiometric and nonpolar one whose ending the learned potential PET-MAD chose. Both its sides were relaxed in r²SCAN+rVV10 before its lowest atoms were held. For this record DFT relaxed all but the 35 held atoms of the slab's 120 (Sc₃₀F₉₀), in a periodic cell of 12.72 by 12.72 Å at 90° (1.62 nm²) that is 27.5 Å high.", "dft": "Plane-wave PAW DFT, with a cutoff of 570 eV (around which the plane waves fade out), the Γ point alone, Gaussian smearing of 0.02 eV and a dipole correction. Each gas is one molecule in a box, at the same cutoff. Structures were converged on r²SCAN+rVV10's own forces, to 0.03 eV/Å unless a doubt says otherwise, by our optimiser, in which a learned potential only chooses the next point. Each energy is then a single point with a search for lower electronic states, magnetic ones included. The values in HSE06-D3(BJ), rev-vdW-DF2, RPBE and ωB97M-V are such single points on r²SCAN+rVV10's structures, and not those methods' own minima or saddles. RPBE has no dispersion term, so can put a state that dispersion binds, as it does a large adsorbed molecule, far too high.", "search": "Paths were searched with the potential PET-MAD (PET-MAD-S 1.6, learned from r²SCAN without spin), with D3(BJ) added. From 60 choices of reacting atoms it relaxed 224 poses with the bonds half made, tried to climb from 32 of them to saddles, and drove the bonds from 20 other starts, and found 27 paths, repeats included. The choices were of these sorts: Si goes to a terminal F of the same Sc atom; Si goes to a bridging F of the same Sc atom; Si goes to a bridging F that isn't bonded to that Sc atom. 6 of the lowest paths were then tried in DFT. Each saddle has a negative curvature in DFT, and was followed down on both sides. A lower path, or another reaction altogether, may exist. Any barrier between the gas and the path's start wasn't searched for in DFT. Where a path's products lie above its saddle, it was ranked mostly by their energy in the potential. The chosen path began with the reagent's centre already on the anion, so DFT also sought the way there, by drawing that bond apart. The given path starts with the steps that it found. The potential also searched for deeper bound states, from about 30 starts in which the ligand had already passed.", "zero_point_terms": "They are harmonic, from the vibrations of 12 atoms at and around the reacting bonds, with all the others held.", "warnings": "The optimiser's points go through the program's interface for dynamics, which can warn of a trajectory's energy whenever the search jumps to an unrelated structure. A real change of electronic state at a given structure shows against its single point, and is then listed as a doubt."}, "known_errors": ["This sort missed our check against the temperatures at which chlorosilanes begin to exchange Cl for F on fluoride powders, which tests only an order. Over 14 cases, the path's highest point over the free reagent in r²SCAN+rVV10 put 16 of 22 like pairs (73%) in the measured order, where the mark was 75% and chance gives 50%. No other reagent or sort of surface was tested. Si(CH₃)₄, which doesn't react, lay above SiCl₄ on 5 of the 5 fluorides that have both values, where the mark was 5 of 6. No single step's measured barrier was found.", "A search with twice the effort and another seed led DFT to a highest saddle or a product over 0.1 eV lower in 8 of 28 repeated cases (by up to 1.19 eV), and to another sort of outcome in 3. On bare oxides alone, it found a lower one in 4 of 7. A finer k-mesh changed 14 cases' energies by 0.003 eV on average (0.4% of their mean size), and by at most 0.01.", "Molecules and crystals passed our check of the changes between like cases, against measured or tabulated enthalpies, which include the vibrations that these energies lack. r²SCAN+rVV10's mean errors, with their shares of the enthalpies' mean size, were 0.17 eV (5%) for 19 sublimations of halides, 0.10 eV (9%) for 13 gaseous dimers and adducts, 0.31 eV (33%) for 9 gas reactions that each exchange two to four F for Cl (half of it from InF₃ alone) and 0.33 eV (35%) for 4 reactions that form gaseous acetylacetonates. In the first two groups its values mostly lie above the enthalpies. On r²SCAN+rVV10's structures the four shares were 4, 8, 50 and 52% in HSE06-D3(BJ); 11, 10, 39 and 46% in rev-vdW-DF2; 43, 42, 41 and 53% in RPBE; 4, 5, 35 and 24% in ωB97M-V.", "Energies are electronic ones, extrapolated to no smearing, with no zero-point, thermal or entropy terms and no spin–orbit coupling. They hold for this slab and coverage, and the slab's size wasn't varied for this case."], "reacting_bonds": {"site_and_mechanism": "Si goes to a terminal F of the same Sc atom", "bonds_to_form": ["Cl123–Sc30", "Si121–F115"], "bonds_to_break": ["Si121–Cl123"], "bonds_free_to_break_or_stay": ["F115–Sc30"]}, "outcome": "Two saddles were found on the path. This path's largest rise is from the path's end to the products apart. Off this path, a larger rise is the leaving molecule's desorption (with any later settling of the surface), after the exchange, from the most strongly bound state that a separate search found.", "values": [{"quantity": "barrier", "definition": "The energy of saddle 1 less that of the path's start. It's the path's largest rise from a minimum to a later saddle. Each method takes its own largest such value, among the sound states that it calculated, so in HSE06-D3(BJ), rev-vdW-DF2, RPBE and ωB97M-V it's from the path's start to saddle 2.", "eV": {"r²SCAN+rVV10": 0.3, "HSE06-D3(BJ)": 0.46, "rev-vdW-DF2": 0.45, "RPBE": 0.92, "ωB97M-V": 0.27}, "agreement": "The slab's 4 methods with dispersion span 0.19 eV, or 63% of r²SCAN+rVV10's value.", "zero_point_term_to_add_eV": {"r²SCAN+rVV10": 0.0}}, {"quantity": "saddle's energy from the gas", "definition": "The energy of saddle 1 less that of the reactants apart. It's negative where the saddle lies below the gas's level. Each method takes its own largest such value, among the sound states that it calculated, so in HSE06-D3(BJ), rev-vdW-DF2 and RPBE it's from the reactants apart to saddle 2.", "eV": {"r²SCAN+rVV10": -0.37, "HSE06-D3(BJ)": -0.23, "rev-vdW-DF2": -0.06, "RPBE": 1.17, "ωB97M-V": -0.4}, "agreement": "The slab's 4 methods with dispersion agree on the sign, and span 0.34 eV, or 92% of r²SCAN+rVV10's value. RPBE, without dispersion, has the opposite sign to r²SCAN+rVV10.", "zero_point_term_to_add_eV": {"r²SCAN+rVV10": 0.02}}, {"quantity": "reverse barrier", "definition": "The energy of saddle 1 less that of the path's end. It's the largest such rise on the way back from the path's end. Each method takes its own largest such value, among the sound states that it calculated, so in HSE06-D3(BJ), rev-vdW-DF2, RPBE and ωB97M-V it's from the path's end to saddle 2.", "eV": {"r²SCAN+rVV10": 0.79, "HSE06-D3(BJ)": 0.83, "rev-vdW-DF2": 0.79, "RPBE": 1.17, "ωB97M-V": 0.79}, "agreement": "The slab's 4 methods with dispersion span 0.04 eV, or 5% of r²SCAN+rVV10's value.", "zero_point_term_to_add_eV": {"r²SCAN+rVV10": -0.02}}, {"quantity": "largest rise", "definition": "Each method's own largest rise from one state to a later one, between the reactants and the products, among the path's states that it calculated. In r²SCAN+rVV10 it's from the path's end to the products apart.", "eV": {"r²SCAN+rVV10": 0.66, "HSE06-D3(BJ)": 0.67, "rev-vdW-DF2": 0.5, "RPBE": 1.17, "ωB97M-V": 0.65}, "agreement": "The slab's 4 methods with dispersion span 0.17 eV, or 26% of r²SCAN+rVV10's value.", "zero_point_term_to_add_eV": {"r²SCAN+rVV10": -0.02}}, {"quantity": "adsorption energy", "definition": "The energy of the path's start less that of the reactants apart. It's negative where the gas binds, before it reacts. Only places near the reacting sites were searched.", "eV": {"r²SCAN+rVV10": -0.67, "HSE06-D3(BJ)": -0.68, "rev-vdW-DF2": -0.51, "RPBE": 0.25, "ωB97M-V": -0.67}, "agreement": "The slab's 4 methods with dispersion agree on the sign, and span 0.17 eV, or 25% of r²SCAN+rVV10's value. RPBE, without dispersion, has the opposite sign to r²SCAN+rVV10.", "zero_point_term_to_add_eV": {"r²SCAN+rVV10": 0.02}}, {"quantity": "reaction energy", "definition": "The energy of the products apart less that of the reactants apart. It's negative where the step releases energy. The surface after was relaxed from this path's end, and may not be in its lowest form.", "eV": {"r²SCAN+rVV10": -0.5, "HSE06-D3(BJ)": -0.39, "rev-vdW-DF2": -0.35, "RPBE": -0.14, "ωB97M-V": -0.54}, "agreement": "The slab's 4 methods with dispersion agree on the sign, and span 0.19 eV, or 38% of r²SCAN+rVV10's value. RPBE, without dispersion, has the same sign as r²SCAN+rVV10.", "zero_point_term_to_add_eV": {"r²SCAN+rVV10": 0.02}}, {"quantity": "reaction energy before anything leaves", "definition": "The energy of the path's end less that of the reactants apart.", "eV": {"r²SCAN+rVV10": -1.16, "HSE06-D3(BJ)": -1.06, "rev-vdW-DF2": -0.85, "RPBE": 0.0, "ωB97M-V": -1.19}, "agreement": "The slab's 4 methods with dispersion agree on the sign, and span 0.34 eV, or 29% of r²SCAN+rVV10's value.", "zero_point_term_to_add_eV": {"r²SCAN+rVV10": 0.04}}, {"quantity": "desorption energy of what leaves", "definition": "The energy of the products apart less that of the path's end. It includes the surface's relaxation afterwards, and no barrier to it was searched for.", "eV": {"r²SCAN+rVV10": 0.66, "HSE06-D3(BJ)": 0.67, "rev-vdW-DF2": 0.5, "RPBE": -0.14, "ωB97M-V": 0.65}, "agreement": "The slab's 4 methods with dispersion agree on the sign, and span 0.17 eV, or 26% of r²SCAN+rVV10's value. RPBE, without dispersion, has the opposite sign to r²SCAN+rVV10.", "zero_point_term_to_add_eV": {"r²SCAN+rVV10": -0.02}}, {"quantity": "energy of the deepest bound state that a separate search found", "definition": "From the reactants apart. The potential proposed it, and DFT relaxed it. The way into it wasn't calculated. In it the exchange is done, and the molecule that is to leave is still adsorbed. It has the bonds Sc23–F115 2.22, Sc29–Cl123 2.67, Sc30–Cl123 2.52, F115–Si121 1.63, Si121–Cl122 2.00, Si121–Cl124 1.99 and Si121–Cl125 1.99 Å.", "eV": {"r²SCAN+rVV10": -1.32, "HSE06-D3(BJ)": -1.23, "rev-vdW-DF2": -1.01, "RPBE": -0.18, "ωB97M-V": -1.36}, "agreement": "The slab's 4 methods with dispersion agree on the sign, and span 0.35 eV, or 27% of r²SCAN+rVV10's value. RPBE, without dispersion, has the same sign as r²SCAN+rVV10."}, {"quantity": "rise from that state", "definition": "The energy of the leaving gas and the surface after the step, less that state's. It is the leaving molecule's desorption (with any later settling of the surface), after the exchange, from the most strongly bound state that a separate search found. It matters only if the molecule reaches that state. The other values count from the path's own states.", "eV": {"r²SCAN+rVV10": 0.82, "HSE06-D3(BJ)": 0.84, "rev-vdW-DF2": 0.66, "RPBE": 0.04, "ωB97M-V": 0.82}, "agreement": "The slab's 4 methods with dispersion span 0.18 eV, or 22% of r²SCAN+rVV10's value."}], "rate_constants": {"about": "log₁₀ of rates in s⁻¹ over one saddle at one site, by harmonic transition-state theory. Each takes its method's energies, and r²SCAN+rVV10's quantum vibrations of the atoms that the zero-point terms cover, with those under 50 cm⁻¹ raised to that. The spread is that of the methods with dispersion. It isn't the whole error, since tunnelling, other paths, anharmonic motion and the other atoms' entropy are left out. None is given where a barrier is too low for the theory, or from a molecule that the method binds by under 3kT. They haven't been checked against measurements, and aren't rates of growth or etching.", "tables": [{"of": "From the gas over saddle 1. It's for a free site and an ideal gas at 1 Torr, and holds while adsorbed molecules mostly desorb again. None is given where they would mostly fill the site. In HSE06-D3(BJ), rev-vdW-DF2 and RPBE another of the path's rises is larger, so there the step can be slower than this.", "rates": [{"celsius": 150, "log10_per_second": {"r²SCAN+rVV10": 4.1, "HSE06-D3(BJ)": 3.5, "rev-vdW-DF2": 1.6, "RPBE": -9.4, "ωB97M-V": 4.4}, "spread_in_decades": 2.8}, {"celsius": 250, "log10_per_second": {"r²SCAN+rVV10": 3.4, "HSE06-D3(BJ)": 2.9, "rev-vdW-DF2": 1.4, "RPBE": -7.5, "ωB97M-V": 3.7}, "spread_in_decades": 2.3}, {"celsius": 350, "log10_per_second": {"r²SCAN+rVV10": 3.0, "HSE06-D3(BJ)": 2.5, "rev-vdW-DF2": 1.3, "RPBE": -6.2, "ωB97M-V": 3.2}, "spread_in_decades": 1.9}]}, {"of": "From the path's start over saddle 1. The molecule can desorb instead, so this doesn't rank gases by how readily they react. Another stretch of the step rises by more than this barrier, so the whole step can be slower. In HSE06-D3(BJ) and rev-vdW-DF2 another of the path's rises is larger, so there the step can be slower than this.", "rates": [{"celsius": 150, "log10_per_second": {"r²SCAN+rVV10": 8.1, "HSE06-D3(BJ)": 7.4, "rev-vdW-DF2": 7.6, "RPBE": null, "ωB97M-V": 8.5}, "spread_in_decades": 1.1}, {"celsius": 250, "log10_per_second": {"r²SCAN+rVV10": 8.8, "HSE06-D3(BJ)": 8.2, "rev-vdW-DF2": 8.4, "RPBE": null, "ωB97M-V": 9.1}, "spread_in_decades": 0.9}, {"celsius": 350, "log10_per_second": {"r²SCAN+rVV10": 9.2, "HSE06-D3(BJ)": 8.7, "rev-vdW-DF2": 8.9, "RPBE": null, "ωB97M-V": 9.5}, "spread_in_decades": 0.8}]}, {"of": "Backwards from the path's end over saddle 1. The molecule can desorb instead, so this doesn't rank gases by how readily they react. In HSE06-D3(BJ) and rev-vdW-DF2 another of the path's rises is larger, so there the step can be slower than this.", "rates": [{"celsius": 150, "log10_per_second": {"r²SCAN+rVV10": 3.0, "HSE06-D3(BJ)": 3.5, "rev-vdW-DF2": 4.2, "RPBE": null, "ωB97M-V": 3.0}, "spread_in_decades": 1.2}, {"celsius": 250, "log10_per_second": {"r²SCAN+rVV10": 4.7, "HSE06-D3(BJ)": 5.2, "rev-vdW-DF2": 5.7, "RPBE": null, "ωB97M-V": 4.7}, "spread_in_decades": 1.0}, {"celsius": 350, "log10_per_second": {"r²SCAN+rVV10": 5.9, "HSE06-D3(BJ)": 6.3, "rev-vdW-DF2": 6.8, "RPBE": null, "ωB97M-V": 5.9}, "spread_in_decades": 0.9}]}]}, "notes": ["Where two minima follow each other on the path, the saddle between them wasn't located. They can differ in conformation or in bonding."], "states": {"about": "All of these are r²SCAN+rVV10's, unless a key names another method. An atom's number is its place in the cell, and a bonded neighbour is any atom within about 1.3 times the sum of the covalent radii, which at a saddle can be a mere contact. Energies count from the surface before the step, with any arriving gas far away. An imaginary wavenumber is from DFT's curvature along a direction that the optimiser's model gave, so its size is a lower limit. A slab's gap and edges are those of the whole thin slab at its k-points, surface states and underside included, so they aren't the material's own. Where a molecule has no bound empty level, its LUMO is a state of its box. The dipole is the whole cell's, and is positive where its positive end is on top.", "in_order": [{"state": "the surface before the step", "is": "a minimum", "lengths_Å": {"F115–Sc30": 1.83}, "bonded_neighbours_Å": {"Sc30": "F115 1.83, F93 2.07, F106 2.07, F110 2.07, F92 2.07, F90 2.15", "F115": "Sc30 1.83"}, "bader_charges_e": {"Sc30": 2.25, "F115": -0.69}, "gap_eV": {"r²SCAN+rVV10": 5.96, "HSE06-D3(BJ)": 7.66}, "band_edges_from_the_vacuum_eV": {"r²SCAN+rVV10": {"highest_filled": -10.08, "lowest_empty": -4.12}, "HSE06-D3(BJ)": {"highest_filled": -11.18, "lowest_empty": -3.52}}, "dipole_e_Å": 0.01}, {"state": "the arriving gas", "is": "a molecule of SiCl₄", "lengths_Å": {"Si121–Cl123": 2.02}, "bonded_neighbours_Å": {"Si121": "Cl125 2.02, Cl122 2.02, Cl123 2.02, Cl124 2.02", "Cl123": "Si121 2.02"}, "bader_charges_e": {"Si121": 3.03, "Cl123": -0.76}, "homo_lumo_gap_eV": {"r²SCAN+rVV10": 7.08, "HSE06-D3(BJ)": 7.89}}, {"state": "the path's start", "is": "a minimum", "energy_eV": -0.67, "lengths_Å": {"Cl123–Sc30": 4.41, "Si121–F115": 4.11, "Si121–Cl123": 2.08, "F115–Sc30": 1.83}, "bonded_neighbours_Å": {"Sc30": "F115 1.83, F110 2.05, F106 2.07, F93 2.07, F92 2.08, F90 2.14", "F115": "Sc30 1.83", "Si121": "Cl125 2.01, Cl124 2.01, Cl122 2.01, Cl123 2.08", "Cl123": "Si121 2.08, Sc29 2.76"}, "bader_charges_e": {"Sc30": 2.25, "F115": -0.7, "Si121": 3.03, "Cl123": -0.74, "sum over the atoms from the gas": 0.07}, "gap_eV": {"r²SCAN+rVV10": 5.11, "HSE06-D3(BJ)": 6.41}, "dipole_e_Å": 0.44, "other_bonds_since_the_reactants": "Sc29–Cl123 formed"}, {"state": "saddle 1", "is": "a saddle", "energy_eV": -0.37, "lengths_Å": {"Cl123–Sc30": 4.06, "Si121–F115": 2.28, "Si121–Cl123": 2.1, "F115–Sc30": 1.91}, "angles_deg": {"Si121–Cl123–Sc30": 76, "F115–Sc30–Cl123": 38, "Cl123–Si121–F115": 79, "Sc30–F115–Si121": 155}, "imaginary_wavenumber_per_cm": 104, "bonded_neighbours_Å": {"Sc30": "F115 1.91, F110 2.03, F92 2.04, F106 2.05, F93 2.06, F90 2.06", "F115": "Sc30 1.91, Si121 2.28", "Si121": "Cl122 2.02, Cl125 2.04, Cl124 2.09, Cl123 2.10, F115 2.28", "Cl123": "Si121 2.10, Sc29 2.89"}, "bader_charges_e": {"Sc30": 2.28, "F115": -0.76, "Si121": 3.01, "Cl123": -0.74}, "gap_eV": {"r²SCAN+rVV10": 4.56, "HSE06-D3(BJ)": 5.87}, "dipole_e_Å": 0.23, "other_bonds_since_the_reactants": "Sc23–Cl124 and Sc29–Cl123 formed"}, {"state": "intermediate 1", "is": "a minimum", "energy_eV": -0.52, "lengths_Å": {"Cl123–Sc30": 4.07, "Si121–F115": 1.77, "Si121–Cl123": 2.19, "F115–Sc30": 2.04}, "other_bonds_since_the_reactants": "Sc23–Cl124 and Sc29–Cl123 formed"}, {"state": "intermediate 2", "is": "a minimum", "energy_eV": -0.58, "lengths_Å": {"Cl123–Sc30": 3.98, "Si121–F115": 1.69, "Si121–Cl123": 2.27, "F115–Sc30": 2.1}, "other_bonds_since_the_reactants": "Sc23–Cl124 and Sc29–Cl123 formed"}, {"state": "saddle 2", "is": "a saddle", "energy_eV": -0.39, "lengths_Å": {"Cl123–Sc30": 2.88, "Si121–F115": 1.67, "Si121–Cl123": 2.45, "F115–Sc30": 2.19}, "angles_deg": {"Si121–Cl123–Sc30": 81, "F115–Sc30–Cl123": 60, "Cl123–Si121–F115": 76, "Sc30–F115–Si121": 127}, "imaginary_wavenumber_per_cm": 42, "bonded_neighbours_Å": {"Sc30": "F90 2.01, F106 2.02, F110 2.02, F92 2.03, F93 2.07, F115 2.19, Cl123 2.88", "F115": "Si121 1.67, Sc30 2.19", "Si121": "F115 1.67, Cl122 2.01, Cl125 2.04, Cl124 2.17, Cl123 2.45", "Cl123": "Si121 2.45, Sc29 2.80, Sc30 2.88"}, "bader_charges_e": {"Sc30": 2.28, "F115": -0.87, "Si121": 3.04, "Cl123": -0.71}, "gap_eV": {"r²SCAN+rVV10": 4.66, "HSE06-D3(BJ)": 6.0}, "dipole_e_Å": 0.35, "other_bonds_since_the_reactants": "Sc23–Cl124 and Sc29–Cl123 formed"}, {"state": "the path's end", "is": "a minimum", "energy_eV": -1.16, "lengths_Å": {"Cl123–Sc30": 2.52, "Si121–F115": 1.57, "Si121–Cl123": 4.64, "F115–Sc30": 3.75}, "bonded_neighbours_Å": {"Sc30": "F92 2.02, F110 2.02, F90 2.02, F106 2.03, F93 2.11, Cl123 2.52", "F115": "Si121 1.57", "Si121": "F115 1.57, Cl122 1.99, Cl125 2.00, Cl124 2.06", "Cl123": "Sc30 2.52, Sc29 2.66"}, "bader_charges_e": {"Sc30": 2.25, "F115": -0.86, "Si121": 3.14, "Cl123": -0.71}, "gap_eV": {"r²SCAN+rVV10": 4.98, "HSE06-D3(BJ)": 6.31}, "dipole_e_Å": 0.6, "other_bonds_since_the_reactants": "Sc23–Cl124 and Sc29–Cl123 formed"}, {"state": "the surface after the step", "is": "a minimum", "lengths_Å": {"Cl123–Sc30": 2.51}, "bonded_neighbours_Å": {"Sc30": "F110 2.02, F90 2.03, F106 2.03, F92 2.03, F93 2.11, Cl123 2.51", "Cl123": "Sc30 2.51, Sc29 2.66"}, "bader_charges_e": {"Sc30": 2.25, "Cl123": -0.7}, "gap_eV": {"r²SCAN+rVV10": 4.98, "HSE06-D3(BJ)": 6.32}, "band_edges_from_the_vacuum_eV": {"r²SCAN+rVV10": {"highest_filled": -8.9, "lowest_empty": -3.91}, "HSE06-D3(BJ)": {"highest_filled": -9.6, "lowest_empty": -3.28}}, "dipole_e_Å": 0.19, "other_bonds_since_the_reactants": "Sc29–Cl123 formed"}, {"state": "the leaving gas", "is": "a molecule of SiCl₃F", "lengths_Å": {"Si121–F115": 1.57}, "bonded_neighbours_Å": {"F115": "Si121 1.57", "Si121": "F115 1.57, Cl124 2.01, Cl125 2.01, Cl122 2.01"}, "bader_charges_e": {"F115": -0.86, "Si121": 3.14}, "homo_lumo_gap_eV": {"r²SCAN+rVV10": 7.46, "HSE06-D3(BJ)": 8.18}}]}, "structures": {"about": "Positions in Å of the reacting groups and the atoms that hold them, with the vacuum along +z. The minima and saddles are r²SCAN+rVV10's. The slab is periodic in its plane, so two bonded atoms may be printed a cell apart.", "the path's start": "Sc23 -3.82 1.27 15.91; Sc29 1.28 3.80 15.95; Sc30 0.01 -0.01 16.35; F90 0.02 -0.20 14.22; F92 -1.96 0.62 16.16; F93 -0.64 -1.97 16.34; F106 1.97 -0.67 16.25; F110 0.64 1.91 15.96; F115 0.05 0.17 18.18; Si121 0.22 3.94 19.82; Cl122 0.79 3.59 21.71; Cl123 1.80 3.33 18.62; Cl124 -1.39 2.84 19.35; Cl125 -0.04 5.90 19.50", "saddle 1": "Sc23 -3.77 1.28 15.94; Sc29 1.26 3.78 15.94; Sc30 0.01 0.00 16.18; F90 0.20 -0.36 14.16; F92 -1.89 0.58 15.74; F93 -0.63 -1.95 16.38; F106 1.94 -0.67 16.39; F110 0.68 1.86 15.73; F115 -0.27 0.57 17.98; Si121 -0.98 2.02 19.59; Cl122 -0.24 0.54 20.74; Cl123 0.50 3.18 18.66; Cl124 -2.80 1.56 18.67; Cl125 -1.65 3.39 20.95", "saddle 2": "Sc23 -3.78 1.28 15.99; Sc29 1.24 3.68 15.91; Sc30 0.08 0.06 16.07; F90 0.13 -0.47 14.14; F92 -1.81 0.77 15.82; F93 -0.60 -1.89 16.25; F106 1.94 -0.66 16.35; F110 0.68 1.81 15.25; F115 -0.81 -0.03 18.07; Si121 -1.24 1.27 19.04; Cl122 -0.74 0.54 20.84; Cl123 0.92 1.95 18.08; Cl124 -3.30 0.75 18.63; Cl125 -1.62 3.26 19.24", "the path's end": "Sc23 -3.82 1.29 15.96; Sc29 1.20 3.61 15.92; Sc30 0.06 0.15 16.08; F90 -0.06 -0.47 14.16; F92 -1.89 0.66 16.18; F93 -0.59 -1.83 16.41; F106 1.92 -0.66 16.26; F110 0.62 1.81 15.06; F115 -2.43 -1.12 18.58; Si121 -3.10 -0.21 19.68; Cl122 -4.12 -1.30 21.01; Cl123 0.62 1.86 17.85; Cl124 -4.37 1.08 18.70; Cl125 -1.66 0.86 20.56", "the deeper bound state": "Sc23 -3.81 1.30 15.96; Sc29 1.20 3.60 15.91; Sc30 0.08 0.15 16.06; F90 0.00 -0.51 14.15; F92 -1.87 0.65 16.05; F93 -0.60 -1.82 16.44; F106 1.93 -0.67 16.28; F110 0.65 1.80 15.04; F115 -3.76 1.08 18.17; Si121 -4.37 1.49 19.62; Cl122 -2.92 1.05 20.93; Cl123 0.57 1.86 17.83; Cl124 -6.00 0.37 19.89; Cl125 -4.74 3.45 19.53"}, "run_times": ["search for a molecule's low forms with the learned potential OrbMol-v2, 2 runs (5 atoms): 13 to 18 s each on 8 vCPUs (AMD EPYC).", "search for the step's paths with the learned potential PET-MAD and D3(BJ) (125 atoms): 5,333 s on 16 vCPUs (AMD EPYC).", "r²SCAN+rVV10 relaxation, with the learned potential PET-MAD choosing the steps, 13 runs (120 to 125 atoms): 48 to 409 s each on 16 vCPUs (AMD EPYC, Intel Xeon, Intel Xeon 6975P-C).", "r²SCAN+rVV10 single point, with a search for lower electronic states, 19 runs (120 to 125 atoms): 88 to 465 s each on 16 vCPUs (AMD EPYC, AMD EPYC 9755, Intel Xeon, Intel Xeon 6975P-C).", "r²SCAN+rVV10 relaxation of a molecule in the DFT code, with the learned potential PET-MAD choosing the steps, 3 runs (5 atoms): 16 to 31 s each on 8 vCPUs (AMD EPYC, Intel Xeon).", "r²SCAN+rVV10 single point of a molecule in the DFT code, with a search for lower electronic states, 5 runs (5 atoms): 22 to 49 s each on 8 vCPUs (AMD EPYC, AMD EPYC 9755).", "r²SCAN+rVV10 search for saddles and their ends in the DFT code, with the learned potential PET-MAD choosing the steps, 2 runs (125 atoms): 585 to 6,527 s each on 16 vCPUs (AMD EPYC, Intel Xeon).", "rev-vdW-DF2 single point of a molecule in the DFT code, with a search for lower electronic states, 4 runs (5 atoms): 15 to 40 s each on 8 vCPUs (AMD EPYC, Intel Xeon).", "RPBE single point of a molecule in the DFT code, with a search for lower electronic states, 4 runs (5 atoms): 8 to 26 s each on 8 vCPUs (AMD EPYC, Intel Xeon).", "HSE06-D3(BJ) single point of a molecule in the DFT code, with a search for lower electronic states, 4 runs (5 atoms): 16 to 54 s each on 8 vCPUs (AMD EPYC, Intel Xeon).", "ωB97M-V single point of a molecule in the DFT code, with a search for lower electronic states, 4 runs (5 atoms): 55 to 123 s each on 8 vCPUs (AMD EPYC, AMD EPYC 9755).", "rev-vdW-DF2 single point, with a search for lower electronic states, 4 runs (120 to 125 atoms): 55 to 92 s each on 16 vCPUs (AMD EPYC, Intel Xeon).", "RPBE single point, with a search for lower electronic states, 4 runs (120 to 125 atoms): 38 to 53 s each on 16 vCPUs (AMD EPYC, Intel Xeon).", "HSE06-D3(BJ) single point, with a search for lower electronic states, 2 runs (120 atoms): 437 to 710 s each on 16 vCPUs (AMD EPYC, Intel Xeon).", "ωB97M-V single point, with a search for lower electronic states, 2 runs (120 atoms): 2,180 to 4,051 s each on 16 vCPUs (Intel Xeon).", "rev-vdW-DF2 single points on 5 structures in the DFT code, with a search for lower electronic states (125 atoms): 400 s on 16 vCPUs (Intel Xeon).", "RPBE single points on 5 structures in the DFT code, with a search for lower electronic states (125 atoms): 303 s on 16 vCPUs (AMD EPYC).", "HSE06-D3(BJ) single points on 5 structures in the DFT code, with a search for lower electronic states (125 atoms): 114 s on one H100.", "ωB97M-V single points on 5 structures in the DFT code, with a search for lower electronic states (125 atoms): 253 s on one H100.", "r²SCAN+rVV10 force constants by finite differences in the DFT code, 6 runs (120 to 125 atoms): 669 to 1,757 s each on 16 vCPUs (AMD EPYC, AMD EPYC 9755, Intel Xeon, Intel Xeon 6975P-C).", "r²SCAN+rVV10 force constants by finite differences in the DFT code, 2 runs (5 atoms): 74 to 186 s each on 8 vCPUs (AMD EPYC, Intel Xeon).", "search for bound states with the learned potential PET-MAD and D3(BJ) (125 atoms): 205 s on 16 vCPUs (Intel Xeon).", "HSE06-D3(BJ) single point, with a search for lower electronic states, 2 runs (120 to 125 atoms): 21 to 24 s each on one H100.", "ωB97M-V single point, with a search for lower electronic states (125 atoms): 52 s on one H100.", "ωB97M-V single point, with a search for lower electronic states (120 atoms): 54 s on one H200.", "search for low forms with the learned potential PET-MAD and D3(BJ) (120 atoms): 842 s on 16 vCPUs (Intel Xeon).", "r²SCAN+rVV10 relaxation of a molecule in the DFT code, with the learned potential OrbMol-v2 choosing the steps, 2 runs (5 atoms): 16 to 17 s each on 16 vCPUs (AMD EPYC)."]}